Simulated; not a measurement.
{"series": "Core levels after adsorption of the compounds MF4 on hydroxylated monoclinic HfO₂(-111), with 2.3 terminal OH and 2.3 bridging OH per nm²", "what_changes": "the central atom M", "about": "These values are gathered from the members' own records, and the series may have further members that aren't given here. A pair of members is compared in the methods that have both. The methods disagree on it if two put it in opposite orders, each by more than any stated margin, and it's otherwise too close to tell if one is within that margin. Signs are counted likewise. A percentage is null where the mean size is within the margin. Agreement between methods doesn't show that they're right.", "quantities": [{"quantity": "F 1s binding energy from the clean face's vacuum level, in eV", "methods_and_checks": ["Plane-wave PAW DFT in VASP 6.6.1, as the difference of total energies with and without a core hole, corrected on a surface for the hole's periodic images. Each functional takes the same structure, which r²SCAN+rVV10 in our DFT code relaxed, mostly from a learned potential's proposal. Each element's binding energies are tied to one measured line, so the functionals' agreement on their size shows little, and it's their changes between members that test them. The runs have a frozen core, and on our test molecules r²SCAN's 2p shifts of Al, Si, P and S were on average 6 to 7% larger than all-electron PySCF's, by up to 0.6 eV, and some metals' were off by as large a share or more. A small shift whose initial- and final-state parts nearly cancel can be off by a larger one. A member with unlike atoms of an element gives the sort that its note names. Unless the quantity names an element, that atom can be of another element from one member to the next, as the one that binds comes first. Outside metals each face has its own zero, its vacuum level, so a change of binding energy between faces includes that of their potentials, and spectra wouldn't show it as it stands. Members can differ in their site and coverage, and their own records have the known errors."], "members": [{"member": "CF4", "note": "1s of F in CF4, bonded to C, and to Hf of the surface; its sort is unchecked against measurements", "r²SCAN": 694.43, "HSE06": 694.45, "PBEsol": 694.26}, {"member": "SiF4", "note": "1s of F in SiF4, bonded to Si, and to Hf of the surface; its sort is unchecked against measurements", "r²SCAN": 690.75, "HSE06": 690.68, "PBEsol": 690.69}, {"member": "SF4", "note": "1s of F in SF4, bonded to Hf of the surface; its own record has a doubt; its sort is unchecked against measurements", "r²SCAN": 689.44, "HSE06": 689.35, "PBEsol": 689.46}, {"member": "TiF4", "note": "1s of F in TiF4, bonded to Ti, and to Hf of the surface; its sort is unchecked against measurements", "r²SCAN": 690.46, "HSE06": 690.47, "PBEsol": 690.39}, {"member": "HfF4", "note": "1s of F in HfF4, bonded to Hf, and to Hf of the surface; its sort is unchecked against measurements", "r²SCAN": 690.55, "HSE06": 690.51, "PBEsol": 690.5}], "agreement": {"margin": 0.1, "all methods": {"on_each_member's_sign": {"agree": 5, "disagree": 0}, "on_each_pair's_order": {"agree": 9, "disagree": 0, "too_close_to_tell": 1}}, "HSE06 against r²SCAN": {"on_each_member's_sign": {"agree": 5, "disagree": 0}, "on_each_pair's_order": {"agree": 9, "disagree": 0, "too_close_to_tell": 1}, "mean_difference": -0.034, "mean_absolute_difference_as_percent_of_the_mean_size": 0.0, "mean_absolute_difference_in_changes_between_members_as_percent_of_their_mean_size": 2.9}, "PBEsol against r²SCAN": {"on_each_member's_sign": {"agree": 5, "disagree": 0}, "on_each_pair's_order": {"agree": 9, "disagree": 0, "too_close_to_tell": 1}, "mean_difference": -0.066, "mean_absolute_difference_as_percent_of_the_mean_size": 0.0, "mean_absolute_difference_in_changes_between_members_as_percent_of_their_mean_size": 3.9}}}, {"quantity": "shift of the named atom's line from the free molecule's, in eV", "methods_and_checks": ["Plane-wave PAW DFT in VASP 6.6.1, as the difference of total energies with and without a core hole, corrected on a surface for the hole's periodic images. Each functional takes the same structure, which r²SCAN+rVV10 in our DFT code relaxed, mostly from a learned potential's proposal. Each element's binding energies are tied to one measured line, so the functionals' agreement on their size shows little, and it's their changes between members that test them. The runs have a frozen core, and on our test molecules r²SCAN's 2p shifts of Al, Si, P and S were on average 6 to 7% larger than all-electron PySCF's, by up to 0.6 eV, and some metals' were off by as large a share or more. A small shift whose initial- and final-state parts nearly cancel can be off by a larger one. A member with unlike atoms of an element gives the sort that its note names. Unless the quantity names an element, that atom can be of another element from one member to the next, as the one that binds comes first. Outside metals each face has its own zero, its vacuum level, so a change of binding energy between faces includes that of their potentials, and spectra wouldn't show it as it stands. Members can differ in their site and coverage, and their own records have the known errors."], "members": [{"member": "CF4", "note": "1s of F in CF4, bonded to C, and to Hf of the surface; counted from free CF4's F bonded to C; its sort is unchecked against measurements", "r²SCAN": -0.96, "HSE06": -0.97, "PBEsol": -1.07}, {"member": "SiF4", "note": "2p3/2 of Si in SiF4, bonded to 4 F, and to 2 O of the surface; counted from free SiF4's Si bonded to 4 F; its sort is unchecked against measurements", "r²SCAN": -3.43, "HSE06": -3.47, "PBEsol": -3.48}, {"member": "SF4", "note": "2p3/2 of S in SF4, bonded to 3 F, and to O of the surface; counted from free SF4's S bonded to 4 F; its own record has a doubt; its sort is unchecked against measurements. Its energy was slow to settle, probably as electrons drifted into a level that the hole pulls down, so every functional's value may include some or all of that transfer.", "r²SCAN": -2.2, "HSE06": -1.95, "PBEsol": -2.25}, {"member": "TiF4", "note": "2p3/2 of Ti in TiF4, bonded to 4 F, and to 2 O of the surface; counted from free TiF4's Ti bonded to 4 F; its own record has a doubt; its sort is unchecked against measurements. Its energy was slow to settle, probably as electrons drifted into a level that the hole pulls down, so every functional's value may include some or all of that transfer. Its values, but for PBEsol's, are from a second start, which stops sooner, with less transfer of electrons, and where a transfer is real the first may be the better.", "r²SCAN": -3.13, "HSE06": -2.98, "PBEsol": -3.18}, {"member": "HfF4", "note": "4f7/2 of Hf in HfF4, bonded to 4 F, and to 2 O of the surface; counted from free HfF4's Hf bonded to 4 F; its sort is unchecked against measurements", "r²SCAN": -2.9, "HSE06": -2.93, "PBEsol": -2.95}], "agreement": {"margin": 0.1, "all methods": {"on_each_member's_sign": {"agree": 5, "disagree": 0}, "on_each_pair's_order": {"agree": 9, "disagree": 0, "too_close_to_tell": 1}}, "HSE06 against r²SCAN": {"on_each_member's_sign": {"agree": 5, "disagree": 0}, "on_each_pair's_order": {"agree": 9, "disagree": 0, "too_close_to_tell": 1}, "mean_difference": 0.064, "mean_absolute_difference_as_percent_of_the_mean_size": 3.8, "mean_absolute_difference_in_changes_between_members_as_percent_of_their_mean_size": 12.9}, "PBEsol against r²SCAN": {"on_each_member's_sign": {"agree": 5, "disagree": 0}, "on_each_pair's_order": {"agree": 10, "disagree": 0}, "mean_difference": -0.062, "mean_absolute_difference_as_percent_of_the_mean_size": 2.5, "mean_absolute_difference_in_changes_between_members_as_percent_of_their_mean_size": 2.0}}}, {"quantity": "shift from the substrate's own line, of a surface atom that the species has changed, in eV", "methods_and_checks": ["Plane-wave PAW DFT in VASP 6.6.1, as the difference of total energies with and without a core hole, corrected on a surface for the hole's periodic images. Each functional takes the same structure, which r²SCAN+rVV10 in our DFT code relaxed, mostly from a learned potential's proposal. Each element's binding energies are tied to one measured line, so the functionals' agreement on their size shows little, and it's their changes between members that test them. The runs have a frozen core, and on our test molecules r²SCAN's 2p shifts of Al, Si, P and S were on average 6 to 7% larger than all-electron PySCF's, by up to 0.6 eV, and some metals' were off by as large a share or more. A small shift whose initial- and final-state parts nearly cancel can be off by a larger one. A member with unlike atoms of an element gives the sort that its note names. Unless the quantity names an element, that atom can be of another element from one member to the next, as the one that binds comes first. Outside metals each face has its own zero, its vacuum level, so a change of binding energy between faces includes that of their potentials, and spectra wouldn't show it as it stands. Members can differ in their site and coverage, and their own records have the known errors."], "members": [{"member": "CF4", "note": "4f7/2 of surface Hf bonded to 6 O, and to F of the species; its sort is unchecked against measurements", "r²SCAN": 0.21, "HSE06": 0.24, "PBEsol": 0.22}, {"member": "SiF4", "note": "4f7/2 of surface Hf bonded to 6 O, and to F of the species; its sort is unchecked against measurements", "r²SCAN": 0.32, "HSE06": 0.35, "PBEsol": 0.31}, {"member": "SF4", "note": "4f7/2 of surface Hf bonded to 6 O, and to F of the species; its own record has a doubt; its sort is unchecked against measurements", "r²SCAN": 0.18, "HSE06": 0.19, "PBEsol": 0.17}, {"member": "TiF4", "note": "4f7/2 of surface Hf bonded to 6 O, and to F of the species; its sort is unchecked against measurements", "r²SCAN": 0.2, "HSE06": 0.22, "PBEsol": 0.19}, {"member": "HfF4", "note": "4f7/2 of surface Hf bonded to 6 O, and to F of the species; its sort is unchecked against measurements", "r²SCAN": 0.26, "HSE06": 0.28, "PBEsol": 0.25}], "agreement": {"margin": 0.1, "all methods": {"on_each_member's_sign": {"agree": 5, "disagree": 0}, "on_each_pair's_order": {"agree": 2, "disagree": 0, "too_close_to_tell": 8}}, "HSE06 against r²SCAN": {"on_each_member's_sign": {"agree": 5, "disagree": 0}, "on_each_pair's_order": {"agree": 3, "disagree": 0, "too_close_to_tell": 7}, "mean_difference": 0.022, "mean_absolute_difference_as_percent_of_the_mean_size": 9.4, "mean_absolute_difference_in_changes_between_members_as_percent_of_their_mean_size": null}, "PBEsol against r²SCAN": {"on_each_member's_sign": {"agree": 5, "disagree": 0}, "on_each_pair's_order": {"agree": 2, "disagree": 0, "too_close_to_tell": 8}, "mean_difference": -0.006, "mean_absolute_difference_as_percent_of_the_mean_size": 4.3, "mean_absolute_difference_in_changes_between_members_as_percent_of_their_mean_size": null}}}]}